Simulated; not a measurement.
{"formula": "LaCoGe3", "space_group": "I4mm", "property": "the elastic constants, and the bulk, shear and Young's moduli, in a hybrid", "method": {"name": "small strains in a hybrid, starting from the crystal as relaxed in HSEsol", "program": "dft", "run_in": "HSEsol", "as_run": ["The DFT code strained the relaxed crystal in HSEsol. Its stresses are corrected for a coarse k-mesh by runs of r²SCAN. r²SCAN has next to no gap there, so a second coarse mesh checks that correction."], "in_general": "The crystal is strained slightly along each independent direction, in the hybrid that relaxed it and its own magnetic order. Each cell's atoms are relaxed on a coarse k-mesh, and r²SCAN's change of stress on a fine one corrects for that, except in a magnetic or correlated insulator, or where a strain nearly closes r²SCAN's gap. The moduli are Hill's means at 0 K. The DFT code relaxes the crystal and each strained cell's atoms, and gives the stresses. Our own scripts combine them and fit the constants.", "caveats": ["Those differ slightly, which adds to the error of any difference between the runs, and can by itself fail a check."]}, "structure": {"cell": {"a": 4.284, "c": 9.704}, "sites": [["La", "2a", 0, 0, 0], ["Co", "2a", 0, 0, 0.3338], ["Ge", "2a", 0, 0, 0.5668], ["Ge", "4b", 0, 0.5, 0.2428]], "relaxed_in": "HSEsol", "starting_structure": "a measured one from the Crystallography Open Database"}, "values": {"bulk_modulus_in_GPa": 116, "shear_modulus_in_GPa": 70, "Young's_modulus_in_GPa": 175}, "notes_on_the_results": {"notes": ["The DFT code strained the relaxed crystal in HSEsol. Its stresses are corrected for a coarse k-mesh by runs of r²SCAN. r²SCAN has next to no gap there, so a second coarse mesh checks that correction.", "Elastic constants in GPa (atoms relaxed under strains of about 2%, x along a and y in the plane of a and b): C₁₁ = 217, C₁₂ = 63.1, C₁₃ = 70.6, C₃₃ = 205, C₄₄ = 65.9, C₆₆ = 73.5.", "A polycrystal, by Hill's mean: bulk modulus 116 GPa, shear modulus 69.9 GPa, Young's modulus 175 GPa, Poisson's ratio 0.25.", "With 243 k-points on the coarse mesh in place of 147, the bulk and shear moduli are 116 and 68.3 GPa, and single strains' stiffnesses move by up to 4%.", "Held at HSEsol's lattice and not its own, and with its atoms relaxed, r²SCAN gives a bulk modulus of 125 GPa and a shear modulus of 67.2 GPa."], "on_the_method": {"caveats": ["With 243 k-points on the coarse mesh in place of 147, the bulk and shear moduli are 116 and 68.3 GPa, and single strains' stiffnesses move by up to 4%."]}}, "run_times": {"this_calculation": ["r²SCAN relaxation in a fixed cell for the elastic constants, 5 runs (5 atoms, 16×16×16 k-mesh): from 57 s (5 steps) to 4.2 min (6 steps) on 16 vCPUs (AMD EPYC), summing to 11 min.", "HSEsol relaxation in a fixed cell for the elastic constants, 4 runs (5 atoms, 147 k-points): from 2.3 min (4 steps) to 88 min (5 steps) on 16 vCPUs, summing to 99 min.", "r²SCAN single point for the elastic constants, 8 runs (5 atoms): from 9 s (147 k-points) to 13 s (243 k-points) on 4 vCPUs (AMD EPYC), summing to 87 s.", "r²SCAN single point for the elastic constants, 4 runs (5 atoms, 16×16×16 k-mesh): 16 to 46 s each on 16 vCPUs, summing to 2.5 min.", "HSEsol single point for the elastic constants, 4 runs (5 atoms, 243 k-points): 86 s to 2.2 min each on 16 vCPUs (AMD EPYC), summing to 7.4 min.", "Together these used 32 vCPU-hours."]}}